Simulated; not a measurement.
{"material": "amorphous Sb₁₄Ge₁₂Ga₈Te₆₆", "nominal_atomic_percent": {"Ga": 8.0, "Ge": 12.0, "Sb": 14.0, "Te": 66.0}, "how_its_cells_were_made": "A learned potential (a NEP) cooled 6 melts of about 100 atoms (starting temperature 1200 K) at 0.7 K/ps, under 0.3 GPa, and another, PET-MAD, annealed them. VASP, in r²SCAN+rVV10 without spin, then relaxed each glass's atoms and volume at 0 K. The melts were cooled under a load, which was chosen to bring six trial glasses near their measured densities. So fast a quench leaves more disorder than a real glass has, and the composition may really crystallise or unmix.", "cell": "Number 1 of 6. One cell's values scatter about the glass's.", "atoms_in_the_cell": {"Ga": 8, "Ge": 12, "Sb": 14, "Te": 66}, "structure": {"method": "A learned potential's quench, last relaxed in r²SCAN+rVV10 by our DFT code.", "cubic_cell_side_angstrom": 15.209, "positions_angstrom": {"Ga": [[8.51, 3.72, 12.73], [7.91, 13.0, 2.1], [12.1, 3.15, 1.29], [10.84, 5.64, 13.92], [11.1, 13.11, 12.37], [4.69, 13.9, 14.13], [5.44, 4.23, 0.5], [1.69, 7.32, 9.99]], "Ge": [[14.8, 14.29, 7.75], [12.35, 9.55, 11.86], [11.3, 15.17, 3.42], [4.05, 14.07, 7.39], [4.29, 7.59, 1.68], [10.01, 10.77, 4.13], [12.11, 5.88, 6.64], [5.26, 7.33, 9.12], [8.51, 2.44, 1.79], [9.06, 0.65, 10.07], [14.35, 5.44, 7.83], [5.62, 5.26, 4.19]], "Sb": [[1.97, 1.7, 6.45], [11.48, 1.66, 6.33], [6.7, 13.12, 10.87], [4.5, 12.69, 3.3], [2.78, 14.16, 10.97], [14.12, 0.47, 11.36], [15.17, 7.05, 4.81], [0.54, 11.01, 4.1], [10.83, 4.11, 9.95], [12.48, 10.79, 6.97], [1.13, 14.72, 14.93], [12.48, 8.48, 1.09], [4.44, 7.14, 12.8], [13.1, 11.23, 0.15]], "Te": [[1.79, 4.67, 6.97], [4.66, 5.19, 10.67], [11.11, 3.23, 12.83], [14.75, 13.15, 10.11], [6.92, 0.14, 2.37], [3.27, 4.51, 14.25], [9.91, 6.86, 10.23], [3.12, 8.13, 7.96], [12.57, 9.78, 4.33], [13.16, 13.43, 5.94], [5.45, 4.31, 6.65], [10.54, 12.76, 2.34], [1.49, 4.82, 4.15], [9.02, 10.69, 10.31], [14.43, 7.85, 9.11], [0.22, 1.52, 1.6], [14.31, 3.39, 15.15], [11.5, 12.07, 9.98], [4.4, 12.17, 9.17], [3.84, 9.97, 0.59], [10.55, 10.8, 13.57], [0.11, 9.99, 7.48], [10.32, 5.04, 1.16], [14.54, 10.66, 13.03], [5.93, 9.01, 10.95], [8.24, 5.33, 3.99], [9.66, 8.94, 1.25], [8.11, 10.38, 7.65], [7.9, 3.0, 10.21], [1.91, 4.67, 10.3], [0.61, 8.6, 2.59], [10.65, 0.95, 0.95], [7.07, 6.37, 7.52], [3.66, 0.19, 0.74], [9.21, 0.74, 4.93], [0.6, 12.1, 1.48], [13.0, 3.26, 3.84], [12.84, 7.29, 13.7], [4.74, 3.24, 2.82], [10.19, 4.12, 6.91], [7.53, 14.44, 8.55], [2.14, 6.2, 0.9], [1.66, 13.72, 6.28], [12.96, 14.51, 13.61], [8.94, 8.0, 3.82], [1.92, 8.22, 12.4], [8.95, 14.73, 12.42], [6.5, 6.61, 0.73], [12.49, 6.01, 3.96], [7.03, 12.63, 14.7], [7.09, 2.47, 14.55], [2.99, 12.24, 13.08], [5.17, 0.22, 11.94], [9.74, 12.26, 6.42], [6.78, 11.04, 3.36], [11.45, 0.85, 9.16], [1.39, 1.21, 12.54], [3.79, 1.22, 8.56], [5.39, 14.66, 5.23], [3.32, 10.77, 4.95], [6.27, 9.97, 14.46], [4.52, 7.65, 4.27], [13.83, 4.64, 10.27], [14.81, 1.7, 7.94], [10.82, 7.93, 7.45], [8.55, 6.37, 12.82]]}}, "density": {"method": "The volume that VASP's r²SCAN+rVV10 gave after the learned potential's quench.", "known_error": "It was about 4% under the measured density in 32 chalcogenide glasses and films.", "g_per_cm3": 5.45}, "thermal_conductivity": {"method": "Calculated by the harmonic theory of Allen and Feldman, in r²SCAN+rVV10 without spin, by our plane-wave PAW DFT code. That relaxed the cell's atoms again at its volume, to 0.003 eV/Å, and found its force constants by perturbation theory, at 420 eV and Γ. They were interpolated to 4×4×4 wavevectors. The long-ranged forces of the Born charges are left out in this cell, where the filled and empty levels at that k-point, which may be a defect's, lie within 0.5 eV, and the levels there are smeared by 0.05 eV. A mode's diffusivity sums its couplings to the others by the heat flux, and we gave that sum's delta function a Gaussian's standard deviation of 0.27 meV, which is four spacings of the lower half of the modes. The modes have Bose–Einstein statistics, and the structure is frozen at every temperature. Anharmonicity, the long free paths of sound waves, any electrons' heat and a film's interfaces are left out.", "known_error": "It usually reads low, and it failed its check on changes. For about 35 chalcogenide glasses and films at room temperature, it gave a median of about 0.75 of the measured value, and 0.6 to 1.15 for eight in ten. Most bulk selenides read about 0.7, as did Ge₂Sb₂Te₅, the best-measured film, while one laboratory's films and two Te-rich glasses mostly read high. It followed the changes among bulk Ge–Ga–Se glasses, but among like tellurides it did worse than assuming none. Other temperatures are unchecked, and many such glasses soften or crystallise below 600 K.", "cautions": ["Some of these results are doubtful; see the notes after them."], "at_300_k_w_per_m_k": 0.129, "along_x_y_and_z_at_300_k_w_per_m_k": [0.141, 0.119, 0.129], "by_temperature_w_per_m_k": {"100 K": 0.123, "150 K": 0.127, "200 K": 0.128, "250 K": 0.129, "300 K": 0.129, "400 K": 0.13, "500 K": 0.13, "600 K": 0.13}, "notes_on_the_results": {"cautions": ["In this cell, some interpolated modes away from Γ are imaginary, and are left out."]}}, "run_times": ["r²SCAN+rVV10 relaxation, perturbation theory and Allen–Feldman sums in our DFT code (100 atoms): 4,778 s on 16 vCPUs (AMD EPYC)."]}